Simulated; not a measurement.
{"formula": "CsNa2TlCl6", "space_group": "R3", "property": "refractive index and optical absorption", "method": {"name": "r²SCAN+rVV10 by independent particles, moved to HSE06's gap, without excitons, local fields, phonons or spin–orbit coupling", "program": "dft", "known_error": "In our tests on 54 crystals with direct gaps over 1.2 eV, it missed the refractive index measured below the gap by 3% on average, while Abbe numbers were about a quarter too high, and absorption near the edge was often only half the measured."}, "notes": ["If p, d or f levels of Tl form a band edge, spin–orbit coupling mixes them, which can brighten a weak or forbidden transition, though not one that parity forbids, and can shrink the spread between polarisations.", "The onsets share the error of HSE06's gap. In our tests on 150 semiconductors to which it gave 1 to 4 eV, HSE06 missed the measured gap by 0.3 eV on average, and was up to about 1 eV too narrow in ionic ones.", "The remaining notes are on the crystal's structure and ground state.", "The gap of a halide in r²SCAN+rVV10 is typically 25 to 35% too narrow, by our tests."], "structure": {"cell": {"a": 7.077, "c": 19.502}, "sites": [["Cs", "3a", 0, 0, 0], ["Na", "3a", 0, 0, 0.2162], ["Na", "3a", 0, 0, 0.7402], ["Tl", "3a", 0, 0, 0.5498], ["Cl", "9b", 0.0074, 0.317, 0.4784], ["Cl", "9b", 0.1333, 0.7897, 0.3041]], "relaxed_in": "r²SCAN+rVV10", "starting_structure": "a calculated one from the Alexandria database"}, "values": {"refractive_index_at_long_wavelengths": 1.76, "electronic_permittivity": 3.09, "refractive_index_at_589_nm": 1.81, "birefringence_at_long_wavelengths": 0.003, "birefringence_at_589_nm": 0.003, "abbe_number": 18, "onset_of_direct_absorption_at_1_per_μm_eV": 3.42, "onset_above_band_gap_eV": 0.03, "onset_of_direct_absorption_at_10_per_μm_eV": 3.73, "direct_absorption_at_589_nm_per_μm": 0, "efficiency_of_an_ideal_solar_cell_0.5_μm_thick_by_direct_absorption_percent": 1.6}, "ground_state": {"method": "r²SCAN+rVV10", "program": "dft", "energy_above_hull_meV_per_atom": 52, "magnetic_order": "none"}, "notes_on_the_results": {"notes": ["Every transition is moved up by 0.80 eV, which makes the least direct gap 3.41 eV, as in HSE06. That is also its band gap, to within 0.02 eV.", "The transition across r²SCAN+rVV10's least direct gap, at Γ, is weak: its Kane energy 2|p|²/m is 0.62 eV, as a mean over polarisations (0.93 across c and 0.00 along c). That is summed over the 2 transitions within about 0.03 eV of the lowest. The first transition at that point whose mean Kane energy is 1 eV or more lies 2.14 eV higher.", "Some polarisation reaches 1 per μm at 3.41 eV, and at 3.62 eV all of them do, a spread of 0.21 eV. By axis, it is first reached at 3.41 eV across c and 3.62 eV along c.", "Up to 10 eV, the mean ε₂, smoothed by 0.1 eV, has peaks of 1.4 at 4.3 eV, 5.6 at 5.9 eV and 3.8 at 9.0 eV."]}, "run_times": {"this_property": ["HSE06 single point with band energies (10 atoms, 50 k-points, bands at 3 k-points): 47 s on 16 vCPUs (Intel Xeon).", "r²SCAN+rVV10 single point with independent-particle optics (10 atoms, 4×4×4 k-mesh, 92 bands, k·p interpolation between the k-points): 35 s on 4 vCPUs (Intel Xeon).", "r²SCAN+rVV10 single point with independent-particle optics (10 atoms, 4×4×4 k-mesh, 1 k-point for the optics, 22 empty bands): 42 s on 4 vCPUs (Intel Xeon).", "Together these used 18 vCPU-minutes."]}}